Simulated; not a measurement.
{"formula": "AgZnTe2", "space_group": "I-42d", "property": "relaxed structure and formation energy", "method": {"name": "r²SCAN+rVV10", "program": "dft"}, "notes": ["A learned potential took the relaxation's first steps, and DFT finished it. No distortion of lower symmetry was looked for, except any that an order of spins or orbitals brings, so the crystal may be unstable against one.", "The values with spin–orbit coupling rest on a further run, with no atom moved. All the others leave it out.", "The hull is built from a list of measured and predicted phases of these elements, in the same method. Most of those were relaxed by a learned potential and then loosely by DFT, which in a few left the potential's cell as it was.", "In our tests the cohesive energies of 22 transition metals missed by 0.4 eV per atom on average, and a compound carries its elements' errors in proportion.", "The states at the Fermi level are averaged over about 0.1 eV.", "The formation energy is relative to fcc Ag, hcp Zn and trigonal Te.", "Our list of phases has no other structure of this formula, so none was compared."], "values": {"formation_energy_eV_per_atom": -0.185, "energy_above_hull_meV_per_atom": 112, "cohesive_energy_eV_per_atom": 2.65, "band_gap_eV": 0.0, "states_at_fermi_level_per_eV_per_atom": 0.7, "unenhanced_sommerfeld_coefficient_mJ_per_K2_per_mol_of_atoms": 1.65, "density_g_per_cm3": 6.09, "volume_Å3_per_atom": 29.18, "magnetic_order": "none", "formation_energy_with_spin_orbit_eV_per_atom": -0.191, "band_gap_with_spin_orbit_eV": 0.0, "states_at_fermi_level_with_spin_orbit_per_eV_per_atom": 0.61, "dimensions_of_bonding": 3, "is_polar": false, "nearest_neighbours_Å": {"Zn–Te": 2.61, "Ag–Te": 2.72}, "neighbours": {"Ag": "4 Te at 2.72 Å [AgTe₄ tetrahedron, angles 107 to 114°]", "Zn": "4 Te at 2.61 Å [ZnTe₄ tetrahedron]", "Te": "2 Zn at 2.61 Å and 2 Ag at 2.72 Å"}, "lowest_mixture_of_other_formulas": [{"formula": "ZnTe", "space_group": "F-43m", "share_of_atoms": 0.5, "formation_energy_eV_per_atom": -0.534, "structure_is_from": "the Materials Project"}, {"formula": "Ag2Te", "space_group": "P2_1/c", "share_of_atoms": 0.375, "formation_energy_eV_per_atom": -0.081, "structure_is_from": "the Materials Project"}, {"formula": "Te", "share_of_atoms": 0.125}], "energy_above_that_mixture_meV_per_atom": 112}, "structure": {"cell": {"a": 6.254, "c": 11.937}, "sites": [["Ag", "4a", 0, 0, 0], ["Zn", "4b", 0, 0, 0.5], ["Te", "8d", 0.2646, 0.25, 0.125]], "relaxed_in": "r²SCAN+rVV10", "before_relaxation": {"source": "a calculated one from the Alexandria database", "space_group": "I-42d", "cell": {"a": 6.327, "c": 12.223}, "sites": [["Ag", "4a", 0, 0, 0], ["Zn", "4b", 0, 0, 0.5], ["Te", "8d", 0.2635, 0.25, 0.125]]}}, "notes_on_the_results": {"notes": ["Through its 4 Te, Ag shares corners with 4 Ag (Ag–Te–Ag 105°) and 8 Zn. Through its 4 Te, Zn shares corners with 8 Ag and 4 Zn (Zn–Te–Zn 111°).", "No lower state came from starting with parallel or opposed spins."], "on_the_method": {"known_error": "On compounds with a large volume per atom in our tests, it missed measured formation enthalpies by 0.06 eV per atom and volumes by 1.7% on average. Its competing phases and elements may have used any of our builds. Put on one zero, their energies agreed within 0.13 meV per atom in nine of ten, but about one magnetic run in fifty ended in another state."}}, "run_times": {"relaxation_and_ground_state": ["The learned potential PET-MAD, first guess at the structure, which DFT may not use (8 atoms): 10 s on 4 vCPUs (Intel Xeon).", "r²SCAN+rVV10 single point, 8 runs (8 atoms): from 12 s (147 k-points, light settings) to 42 s (392 k-points) on 4 vCPUs (Intel Xeon), summing to 3.4 min.", "r²SCAN+rVV10 single point, 3 runs (16 atoms, 64 k-points, spin-polarised, light settings): 10 to 23 s each on 16 vCPUs, summing to 53 s.", "r²SCAN+rVV10 relaxation, 2 runs (8 atoms): 17 s (144 k-points, 6 steps) and 24 s (392 k-points, 5 steps) on 16 vCPUs (Intel Xeon).", "r²SCAN+rVV10 single point with band energies (8 atoms, 200 k-points, bands at 100 k-points): 7 s on 16 vCPUs (AMD EPYC).", "r²SCAN+rVV10 single point with density of states (8 atoms, 75 k-points, 600-point k-mesh for the density of states): 27 s on 4 vCPUs (Intel Xeon).", "r²SCAN+rVV10+SOC single point with density of states (8 atoms, 75 k-points, 600-point k-mesh for the density of states): 26 s on 16 vCPUs (Intel Xeon).", "Together these used 50 vCPU-minutes."]}}